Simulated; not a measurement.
{"formula": "Cs2CrBr2Cl2", "space_group": "Cmce", "property": "magnetocrystalline anisotropy and orbital moments", "method": {"name": "r²SCAN with spin–orbit coupling, in the projected form, by second variation, without the spins' canting", "program": "dft", "known_error": "Our tests hardly cover such a crystal, and so don't give its error. r²SCAN has no unique form for spins that can tilt. On 60 random magnets with small cells, in the DFT code but with older PAW data and coarser k-meshes, the spin–orbit part in its multicollinear form, which we trust less, differed from the projected form's by a median of 21%, and had the other sign for 6."}, "notes": ["These values belong to the calculated collinear order, which may well not be the real one, and another order would have others.", "The anisotropy is for 0 K, and includes the dipolar energy. We haven't tested the orbital moments against measurements.", "The remaining notes are on the crystal's structure and ground state.", "In our tests on five chlorides and bromides, the gap in r²SCAN with a U was up to 1.5 eV too narrow.", "r²SCAN+U+rVV10 can choose the wrong magnetic order, or give one to a crystal that really has none."], "caution": "Some of these results are doubtful; see the notes after them.", "structure": {"cell": {"a": 17.071, "b": 7.387, "c": 7.387}, "sites": [["Cs", "8d", 0.3631, 0, 0], ["Cr", "4a", 0, 0, 0], ["Br", "8d", 0.1519, 0, 0], ["Cl", "8f", 0, 0.2294, 0.2294]], "relaxed_in": "r²SCAN+U+rVV10 (U = 1 eV on Cr)", "starting_structure": "a calculated one, made by putting other elements into a structure from the Materials Project or the Crystallography Open Database and relaxing it with the learned potential PET-OMat"}, "values": {"anisotropy_constant_MJ_per_m3": 0.0, "anisotropy_energy_meV_per_magnetic_atom": 0.0, "hard_axis": "a", "direction_is_clear_of_the_known_error": false, "spin_magnetisation_T": 0.2, "orbital_moments_μB": {"spins along b": {"Cr": -0.007, "Br": 0.003}, "spins along c": {"Cr": -0.007, "Br": 0.003}}}, "ground_state": {"method": "r²SCAN+U+rVV10", "program": "dft", "energy_above_hull_meV_per_atom": 0, "magnetic_order": "ferromagnetic", "kind_of_order_is_decided_in_this_method": false}, "notes_on_the_results": {"notes": ["These values may be far off, even in sign, since it is an insulator whose Cr has 4 of one spin's d orbitals, and none of the other's, over 80% full.", "Spin–orbit coupling is added to the collinear state by second variation. In r²SCAN the spin moments within atomic spheres are Cr 3.46 μB. This calculation leaves out the U, so its moments and gap differ from the ground state's. Without spin–orbit coupling, and on a rough k-mesh, the gap is about 1.2 eV.", "The easiest direction comes out as b. Spins along c cost 0.0000 meV per magnetic atom more, and along a, the hardest, 0.1832. The barrier between the first two is K = 0.0000 MJ/m³, to within about 0.0003 from the k-points and their smearing. K is too near its error, so which direction is easier isn't settled.", "In meV per magnetic atom, the energy along c less that along b is made of +0.0000 from spin–orbit coupling in second variation and +0.0000 from the dipolar fields between the atoms (without a sample's shape). Half the change in each element's spin–orbit energy is Cs +0.0000, Cr +0.0000, Br +0.0000, Cl +0.0000. That splits what two elements cause together equally between them, and would add up to the first part if second order were exact.", "Orbital moments are means over a site's atoms, projected on orthogonalised (Löwdin) atomic orbitals, in second variation, and positive where parallel to the atom's spin.", "The anisotropy field 2|K|/M would be 0.0003 T and the hardness 0.03, but no field, magnetic hardness or energy product is given as a value, since K's sign isn't settled.", "The dipolar part is summed over the spin density of the run without spin–orbit coupling. It leaves out each atom's field on itself, taking an atom to be all the points that lie nearest to it.", "In its projected form, r²SCAN sees the spin density only along the direction that is being tested, so a tilt of the spins away from that direction has no exchange field. Symmetry lets the spins cant when they lie along some of these directions. The projected form leaves out the energy of that canting, which can exceed the whole anisotropy, and reverse its sign. Second variation in the multicollinear form, which includes canting but can also give an ion a false anisotropy, above all one of spin ½, would make the whole energy along c less that along b +0.0000 meV per magnetic atom, in place of +0.0000.", "The finest k-mesh has 216 points, with a smearing of 0.05 eV. The directions are compared by their free energies at that smearing. The PAW data and the cutoff, of 528 eV, are the defaults of the DFT code.", "The remaining notes are on the crystal's structure and ground state.", "The magnetic order is undecided, since the lowest states are too close to rank with confidence.", "The gap depends on the order: in r²SCAN+U+rVV10 and on the same k-points, another state, with opposed spins and no net moment, has a gap that is 0.05 eV wider."]}, "run_times": {"this_property": ["r²SCAN single point (14 atoms, 3×3×3 k-mesh, spin-polarised): 19 s on 4 vCPUs (Intel Xeon).", "NumPy and SciPy, dipolar sum over the spin density: 20 s on 4 vCPUs (Intel Xeon).", "r²SCAN single point with force-theorem magnetic anisotropy, continued from the converged state, 2 runs (14 atoms, 3×3×3 k-mesh, 6×6×6 k-mesh for the non-self-consistent bands, spin-polarised): 2.5 to 3.4 min each on 4 vCPUs (Intel Xeon).", "Together these used 26 vCPU-minutes."]}}